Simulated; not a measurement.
{"formula": "Zn2Cr2O7", "space_group": "Cm", "property": "effective masses", "method": {"name": "r²SCAN+U without spin–orbit coupling or phonons, as the bare bands' conductivity masses, averaged over each edge's carriers at 300 K", "program": "The DFT code and BoltzTraP2 26.3.1"}, "notes": ["A carrier's mass is the harmonic mean over directions.", "The distance to the next band is the least at one k-point, among the states within 0.1 eV of the edge.", "A density-of-states mass is that of one band with both spins which would hold as many carriers.", "The moments are held in their order, which a real crystal may have lost at 300 K. Another order, even of nearly the same energy, can halve or double a heavy mass.", "These masses can depend strongly on the U, and with the same U two codes differed by a quarter in one of our tests. Real carriers in such a crystal may hop as small polarons, which are left out.", "Coordinates of k are in the reciprocal axes of the conventional cell.", "The remaining notes are on the crystal's structure and ground state.", "r²SCAN+U can choose the wrong magnetic order, or give one to a crystal that really has none.", "With a U, an order of the d orbitals can distort a crystal far more than it really does."], "caution": "Some of these results are doubtful; see the notes after them.", "structure": {"cell": {"a": 6.55, "b": 8.399, "c": 5.051, "beta": 107}, "sites": [["Zn", "4b", 0, 0.1865, 0], ["Cr", "2a", 0.2059, 0, 0.6313], ["Cr", "2a", 0.6806, 0, 0.4474], ["O", "2a", 0.0709, 0, 0.2679], ["O", "2a", 0.4851, 0, 0.5863], ["O", "2a", 0.9145, 0, 0.7118], ["O", "4b", 0.1732, 0.3427, 0.2614], ["O", "4b", 0.2488, 0.1778, 0.8264]], "relaxed_in": "r²SCAN+U (U = 1 eV on Cr)", "starting_structure": "a calculated one from the Alexandria database"}, "values": {"electron_mass_mₑ": 5.1, "electron_masses_by_direction_mₑ": {"at 8° from [10−1]": 2.8, "at 7° from [101]": 6.1, "along b": 15}, "electron_density_of_states_mass_mₑ": 3.3, "effective_density_of_conduction_states_at_300_K_per_cm3": 1.5e+20, "conduction_bottom_at": "Γ", "distance_to_the_next_conduction_band_of_its_spin_eV": 0.05, "distance_to_the_conduction_bottom_of_the_other_spin_eV": 0.19, "hole_mass_mₑ": 2.5, "hole_masses_by_direction_mₑ": {"normal to the bc plane": 1.6, "along c": 2.4, "along b": 7.0}, "hole_density_of_states_mass_mₑ": 2.0, "effective_density_of_valence_states_at_300_K_per_cm3": 6.8e+19, "valence_top_at": "zone-boundary point k = (0, 0, 0.5)", "distance_to_the_next_valence_band_of_its_spin_eV": 0.7, "distance_to_the_valence_top_of_the_other_spin_eV": 1.16}, "ground_state": {"method": "r²SCAN+U", "program": "dft", "energy_above_hull_meV_per_atom": 78, "magnetic_order": "ferromagnetic"}, "notes_on_the_results": {"notes": ["The gap of these bands, 0.75 eV, is well under HSE06's, 2.03, but HSE06 can overstate the gaps of such compounds, so either may be the nearer.", "The remaining notes are on the crystal's structure and ground state.", "The crystal's relaxation began in space group C2/m with 11 atoms in the primitive cell, and didn't keep that symmetry.", "In our tests on oxides of tetravalent or pentavalent Cr, so narrow a gap in r²SCAN with a U was typically a quarter of HSE06's. So it may be several times too narrow, though the only one that we could set against measurement was too wide."], "on_the_method": {"known_error": "We have no test on magnets or on bands as narrow as its electrons', whose masses depend strongly on the functional and the U, and whose real carriers often hop as small polarons."}}, "run_times": {"this_property": ["r²SCAN+U single point with band energies, 5 runs (11 atoms, 360 k-points, spin-polarised): from 25 s (bands at 122 k-points) to 35 s (bands at 320 k-points) on 16 vCPUs (AMD EPYC), summing to 2.5 min.", "BoltzTraP2, band interpolation and Boltzmann transport (11 atoms, 6 bands, 498 irreducible k-points): 12 s on 4 vCPUs (AMD EPYC).", "Together these used 41 vCPU-minutes."]}}